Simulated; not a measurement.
{"formula": "Ca3Ga3N5", "space_group": "P-1", "property": "orbital make-up of the electronic states", "method": {"name": "r²SCAN, with Löwdin's projections of the states", "program": "our DFT code", "known_error": "In our tests on 61 crystals, our DFT code and VASP agreed within 0.05 eV on a centre and 1 point on a share nine times in ten, but another choice of orbitals often changes a share by 10 to 60% of itself, and typically moves a centre by 0.1 eV, or by 0.3 for an early metal's d and 0.7 for a metal's p."}, "notes": ["Our DFT code projects the states on free atoms' orbitals, made orthogonal by Löwdin's method, and our own script averages over energy, so counts and shares are approximate.", "A shell's centre is the mean energy of the middle 80% of its filled states, over all its element's atoms, and its marks are the means around their 10% and 90% points. Its count includes its share of the bonds, so a formally empty shell has one too.", "What a shell has below the lowest energy that is counted, as in the 2s bands of N, O and F, is left out, so its count can be short.", "Energies are from the valence-band top, and states are counted down to −12 eV, or −17 for Ga 4s. A shell may have gaps between its marks, so its centre is a mean and needn't be a level. Weight in a distant band can pull a mark far out, and the centre too.", "The shares of the highest filled and the lowest empty state are means over any states that are degenerate with them. Those within 0.3 eV can differ, since a flatter band nearby can outweigh that state.", "The empty d shell of Ca is projected on for the shares, and not for the counts.", "The d shell of Ca is wide enough to take in part of the neighbours' states, so its weight in the filled states can be too high.", "The remaining notes are on the crystal's structure and ground state.", "The gap in r²SCAN is typically 20 to 30% too narrow, by our tests."], "caution": "Some of these results are doubtful; see the notes after them.", "structure": {"cell": {"a": 5.844, "b": 6.858, "c": 8.394, "alpha": 107.43, "beta": 105.77, "gamma": 95.23}, "sites": [["Ca", "2i", 0.155, 0.1401, 0.1964], ["Ca", "2i", 0.1644, 0.3661, 0.8812], ["Ca", "2i", 0.3173, 0.913, 0.6066], ["Ga", "2i", 0.2121, 0.4453, 0.565], ["Ga", "2i", 0.3633, 0.6331, 0.2844], ["Ga", "2i", 0.4054, 0.8124, 0.9692], ["N", "2i", 0.1042, 0.5669, 0.3822], ["N", "2i", 0.2154, 0.7307, 0.0977], ["N", "2i", 0.2576, 0.028, 0.8888], ["N", "2i", 0.3492, 0.1973, 0.5098], ["N", "2i", 0.4717, 0.6026, 0.7834]], "relaxed_in": "r²SCAN", "starting_structure": "a calculated one from the Materials Project"}, "values": {"filled_shells": {"Ga 4s": {"electrons_per_atom": 0.8, "centre_eV": -7.73, "lower_mark_eV": -15.2, "upper_mark_eV": -3.5}, "Ga 4p": {"electrons_per_atom": 1.1, "centre_eV": -3.3, "lower_mark_eV": -8.5, "upper_mark_eV": -1.5}, "N 2p": {"electrons_per_atom": 4.5, "centre_eV": -1.94, "lower_mark_eV": -4.8, "upper_mark_eV": -0.5}}, "shares_within_0.3_eV_of_the_valence_band_top_percent": {"N 2p": 89, "Ca 3d": 6, "Ga 4p": 1, "the rest": 4}, "shares_within_0.3_eV_of_the_conduction_band_bottom_percent": {"Ga 4s": 10, "N 2p": 9, "Ca 3d": 8, "Ga 4p": 2, "the rest": 71}, "shares_of_the_highest_filled_state_percent": {"N 2p": 91, "Ca 3d": 5, "the rest": 4}, "shares_of_the_lowest_empty_state_percent": {"Ga 4s": 10, "Ca 3d": 7, "N 2p": 4, "Ga 4p": 1, "the rest": 77}}, "ground_state": {"method": "r²SCAN", "program": "our DFT code", "energy_above_hull_meV_per_atom": 35, "magnetic_order": "none"}, "notes_on_the_results": {"notes": ["The rest of the states lies in shells that aren't named, such as most elements' outer s, or in no orbital, as between the atoms. At the conduction-band bottom it is so large that the named shells are a poor description. Most metals' empty p shells aren't projected on, so their neighbours' counts and shares take in part of that weight."]}, "run_times": {"this_property": ["Our DFT code, r²SCAN single point with density of states, 2 runs (22 atoms, 80 k-points, 720-point k-mesh for the density of states): 85 to 99 s each on 16 vCPUs (AMD EPYC).", "Of these, the runs added for the analysis of the shells (methods run: r²SCAN) used 23 vCPU-minutes.", "Of these, the runs added for the analysis of the band edges (methods run: r²SCAN) used 26 vCPU-minutes.", "A calculation may also rest on runs that weren't added for it."]}}